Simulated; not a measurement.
{"formula": "GaAl2", "space_group": "Fddd", "property": "orbital make-up of the electronic states", "method": {"name": "r²SCAN, with Löwdin's projections of the states", "program": "our DFT code", "known_error": "In our tests on 61 crystals, our DFT code and VASP agreed within 0.05 eV on a centre and 1 point on a share nine times in ten, but another choice of orbitals often changes a share by 10 to 60% of itself, and typically moves a centre by 0.1 eV, or by 0.3 for an early metal's d and 0.7 for a metal's p."}, "notes": ["Our DFT code projects the states on free atoms' orbitals, made orthogonal by Löwdin's method, and our own script averages over energy, so counts and shares are approximate.", "A shell's centre is the mean energy of the middle 80% of its filled states, over all its element's atoms, and its marks are the means around their 10% and 90% points. Its count includes its share of the bonds, so a formally empty shell has one too.", "Energies are from the Fermi level, and states are counted down to −17 eV. A shell may have gaps between its marks, so its centre is a mean and needn't be a level. Weight in a distant band can pull a mark far out, and the centre too.", "Densities of states are of both spins, and are converged to about 5%, except beside narrow peaks and in dips. Those at the Fermi level are averaged over about 0.1 eV, so beside a steep edge they take in its tail.", "The rest of the states lies in shells that aren't named, such as most elements' outer s, or in no orbital, as between the atoms."], "values": {"filled_shells": {"Ga 4s": {"electrons_per_atom": 1.2, "centre_eV": -5.74, "lower_mark_eV": -10.4, "upper_mark_eV": -1.1}, "Ga 4p": {"electrons_per_atom": 2.1, "centre_eV": -4.32, "lower_mark_eV": -9.0, "upper_mark_eV": -0.8}, "Al 3p": {"electrons_per_atom": 1.9, "centre_eV": -4.65, "lower_mark_eV": -9.6, "upper_mark_eV": -0.9}}, "states_at_the_fermi_level_per_eV_per_atom": 0.35, "mean_states_per_eV_per_atom_in_ranges_from_the_fermi_level": {"−1.5 to 0 eV": 0.35, "−0.3 to 0 eV": 0.37, "0 to 0.3 eV": 0.37, "0 to 1.5 eV": 0.38}, "shares_at_the_fermi_level_percent": {"Al 3p": 43, "Ga 4p": 23, "Ga 4s": 11, "the rest": 24}, "states_at_the_fermi_level_per_eV_per_atom_of_its_element": {"Ga 4s": 0.11, "Ga 4p": 0.24, "Al 3p": 0.22}}, "structure": {"origin_choice": 2, "cell": {"a": 4.919, "b": 8.419, "c": 9.58}, "sites": [["Ga", "8a", 0.125, 0.125, 0.125], ["Al", "16f", 0.125, 0.4573, 0.125]], "relaxed_in": "r²SCAN", "starting_structure": "a calculated one from the Open Quantum Materials Database"}, "ground_state": {"method": "r²SCAN", "program": "our DFT code", "energy_above_hull_meV_per_atom": 92, "magnetic_order": "none"}, "notes_on_the_results": {"notes": ["Within 1.5 eV of the Fermi level the density of states, per eV and atom and averaged over about 0.1 eV, is highest (0.41) at the upper end of that range. Within 1.5 eV of the Fermi level it is lowest (0.31) at the lower end of that range.", "The remaining notes are on the crystal's structure and ground state.", "Another structure of this formula, one from Alexandria in space group Pnma, lies 22 meV per atom below the crystal."]}, "run_times": {"this_property": ["Our DFT code, r²SCAN single point with density of states (6 atoms, 9×9×9 k-mesh, 17×17×17 k-mesh for the density of states): 21 s on 16 vCPUs (Intel Xeon)."]}}